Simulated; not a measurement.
{"formula": "Sr3In4Ga2", "space_group": "C2/m", "property": "electric field gradients and quadrupole couplings", "method": {"name": "r²SCAN", "program": "dft", "known_error": "In our tests on 74 crystals, 83 quadrupole couplings of various elements lay typically 10% from the measured ones, and within 25% four times in five, though small ones can be far off."}, "notes": ["The gradients are for atoms at rest. Vzz is the tensor's principal value of largest size. A coupling is the size of eQVzz/h, for the isotope's tabulated quadrupole moment Q (Stone, IAEA, INDC(NDS)-0833, 2021). A site's number counts its element's sites in the structure's order.", "Spin–orbit coupling is left out, which can move the gradients at and beside In. In our tests it moved some heavy elements' by next to nothing, and Bi's in Bi₂Se₃ by over half."], "caution": "Some of these results are doubtful; see the notes after them.", "structure": {"cell": {"a": 11.719, "b": 4.873, "c": 9.429, "beta": 105.9}, "sites": [["Sr", "2a", 0, 0, 0], ["Sr", "4i", 0.3643, 0, 0.3171], ["In", "4i", 0.1016, 0, 0.4262], ["In", "4i", 0.283, 0, 0.9394], ["Ga", "4i", 0.331, 0, 0.6705]], "relaxed_in": "r²SCAN", "starting_structure": "a calculated one from the Alexandria database"}, "values": {"sites": {"Sr1": {"Vzz_1e21_V_per_m2": 5.36, "asymmetry": 0.74, "isotope": "87Sr", "quadrupole_coupling_size_MHz": 39.5, "highest_NQR_line_MHz": 6.28}, "Sr2": {"Vzz_1e21_V_per_m2": 1.88, "asymmetry": 0.14, "isotope": "87Sr", "quadrupole_coupling_size_MHz": 13.9, "highest_NQR_line_MHz": 2.31}, "In1": {"Vzz_1e21_V_per_m2": 6.84, "asymmetry": 0.68, "isotope": "115In", "quadrupole_coupling_size_MHz": 128, "highest_NQR_line_MHz": 20.5}, "In2": {"Vzz_1e21_V_per_m2": -1.97, "asymmetry": 0.95, "isotope": "115In", "quadrupole_coupling_size_MHz": 36.8, "highest_NQR_line_MHz": 5.67}, "Ga": {"Vzz_1e21_V_per_m2": 3.14, "asymmetry": 0.59, "Vzz_axis": "towards a neighbouring In", "isotope": "69Ga", "quadrupole_coupling_size_MHz": 13.0, "highest_NQR_line_MHz": 6.86}}}, "ground_state": {"method": "r²SCAN", "program": "dft", "energy_above_hull_meV_per_atom": 74, "magnetic_order": "none"}, "notes_on_the_results": {"notes": ["By Löwdin's projections, Ga's p orbital along the axis of Vzz holds 0.70 electrons, and the two across it 0.76 each on average. These counts move charge from anions to cations, so they compare only between sites with like neighbours, and to about 0.03 electron. In our tests an imbalance of under 0.2 electron followed the gradient poorly.", "At Sr1, Sr2, In1 and In2, a coarser mesh of k-points may change the gradient by up to a quarter, or by 0.04 × 10²¹ V/m² where it is small.", "Where the asymmetry is near 1, Vzz's sign and axis say little."]}, "run_times": {"this_property": ["r²SCAN single point with electric field gradients, 2 runs (9 atoms): 20 s (768 k-points) and 35 s (1,600 k-points) on 16 vCPUs (Intel Xeon).", "r²SCAN single point (9 atoms, 400 k-points): 15 s on 16 vCPUs (Intel Xeon).", "Together these used 19 vCPU-minutes."]}}